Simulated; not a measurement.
{"formula": "CaPtSn4", "space_group": "P2_1/m", "property": "optical response and colour of a metal", "method": {"name": "r²SCAN", "program": "dft", "known_error": "In our tests on 21 metals, its reflectance near 633 nm missed the measured one by 4 percentage points in the median, but by 19 to 28 in copper, TiN and AuAl₂, and in an earlier test by 38 in VN."}, "notes": ["The spectrum is that of independent particles, without local fields or spin–orbit coupling. The free electrons' damping isn't calculated, but taken as 0.1 eV. The transitions between bands are smeared by 0.1 eV, and their lifetimes, which would smooth peaks and dips, are left out.", "A reflectance is a flat surface's at normal incidence, and the colour is that of its mirror reflection in daylight. They and ε are means over polarisations. The film is free-standing and has that mean ε, and the sunlight is AM1.5G. The sphere is far smaller than the wavelength, and a value for a range is a mean over photon energy.", "The lowest plasmon is taken as the first energy at which ε₁ rises through zero with an ε₂ under 2, or under 5 if that zero is sharp. The strongest peak of energy loss can lie far higher. Over 8 eV ε₁ often grazes zero, so the plasmon can be many eV wide, and another zero could have counted. Its energy hasn't been tested against measurement.", "The remaining notes are on the crystal's structure and ground state.", "r²SCAN puts grey tin, the reference for Sn, about 0.1 eV per atom too far below white tin, the metal (against the real difference in Mehl et al., arXiv:2010.07168). So a metal's formation energy can be about 0.1 eV too high for each Sn atom, as our fit to measured intermetallics also finds, with a wide scatter. That changes its energy above the hull only where elemental Sn is a competing phase."], "values": {"unscreened_plasma_energy_of_free_electrons_eV": 4.21, "least_unscreened_plasma_energy_over_polarisations_eV": 3.57, "polarisation_of_plasmon_and_onset": "in the direction in which the crystal conducts best", "lowest_plasmon_eV": 13.6, "interband_onset_eV": null, "reflectance_percent": {"450 nm": 62, "550 nm": 65, "633 nm": 67, "650 nm": 67}, "permittivity_at_633_nm": {"ε1": -11, "ε2": 23}, "interband_ε2": {"0.5 eV": 105, "0.75 eV": 84, "1 eV": 55, "1.25 eV": 40, "1.5 eV": 35, "2 eV": 22, "3 eV": 13, "5 eV": 6.2}, "plasmonic_quality_−ε1/ε2_at_633_nm": 0.49, "colour_CIELAB": {"L*": 85, "a*": 0, "b*": 3, "C*": 3}, "sunlight_absorbed_by_an_opaque_piece_percent": 31, "daylight_through_a_10_nm_film_percent": 20, "width_of_hyperbolic_range_eV": 0.0, "absorption_of_a_small_sphere_in_water_um2_per_um3": {"400 to 700 nm": 14, "700 to 1350 nm": 3.4}, "mean_interband_ε2_from_800_to_2500_nm": 61}, "structure": {"cell": {"a": 4.339, "b": 7.86, "c": 8.993, "beta": 103.32}, "sites": [["Ca", "2e", 0.3613, 0.25, 0.7364], ["Pt", "2e", 0.7135, 0.25, 0.4193], ["Sn", "2a", 0, 0, 0], ["Sn", "2e", 0.5543, 0.25, 0.1089], ["Sn", "4f", 0.1888, 0.0354, 0.3702]], "relaxed_in": "r²SCAN", "starting_structure": "a calculated one from the Alexandria database"}, "ground_state": {"method": "r²SCAN", "program": "dft", "energy_above_hull_meV_per_atom": 106, "magnetic_order": "none"}, "notes_on_the_results": {"notes": ["The free electrons' plasma energy is 4.21 eV (4.8 along b, 4.2 along a and 3.6 perpendicular to the ab plane). The plasmon is given for light polarised in the direction in which the crystal conducts best. With the transitions between bands, the lowest plasmon lies at 13.60 eV, where that polarisation's ε₁ rises through zero and ε₂, with the free electrons' part, is 0.50.", "For light polarised in the direction in which the crystal conducts best, the ε₂ of the transitions between bands is already over 1 at 0.3 eV, the lowest energy that is looked at, so no onset is given. A clear window, in which it stays under 1 just above the plasmon, is looked for only where the plasmon lies under 5 eV.", "At 633 nm, depending on the polarisation, the reflectance runs from 65 to 70%, a contrast of 5 points.", "The absorption of a small sphere of it in water has no strong, clear peak between 0.5 and 5 eV, but rises to 84 μm² per μm³ by 5 eV. The sphere's plasmon needs ε₁ near −3.5 and a small ε₂."]}, "run_times": {"this_property": ["r²SCAN single point with independent-particle optics (12 atoms, 216 k-points, 108-point k-mesh for the optics, 189 bands, k·p interpolation between the k-points): 67 s on 16 vCPUs (AMD EPYC)."]}}